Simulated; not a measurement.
{"material": "GaN with Er on 4.17% of the cation sites, stress-free", "wanted": "its permittivity, stiffness and piezoelectric constants", "series": ["GaN with 2 X on cation sites, in a cell of 48 formula units, stress-free: the element X changes", "GaN with n Er on cation sites, in a cell of 48 formula units, stress-free: the number n changes"], "method": "Plane-wave PAW DFT in our DFT code, at 0 K, in a neutral periodic cell of 48 formula units, Ga46Er2N48, with a smooth cutoff centred at 570 eV (510 in HSE06). Structures were searched with the learned potential PET-MAD, and relaxed on the forces of r²SCAN+rVV10. The cations are in one fixed quasi-random arrangement. The cell's a and c are relaxed, and it keeps its hexagonal shape. The 4f shell of Er is held in the core. Values in r²SCAN, PBEsol, LDA and HSE06 are each relaxed again in that functional, on its own lattice. Gaps are between the last filled and the first empty level on four k-points that include Γ, after a search for lower electronic states. Optical permittivities and Born charges are by perturbation theory, on k-points that our DFT code refines. The ions' harmonic response, the stiffness and the Berry phases are by finite differences on a shifted 2×2×2 k-mesh, and in HSE06 on those four points.", "definitions": "Permittivities are relative and at fixed strain, stiffnesses are at fixed field, and piezoelectric constants are the proper ones. All are those of one domain, with no part from moving walls, hopping defects or a change of phase. Axis 3 is c, from a cation to the anion that it bonds along c, and the tensors are averaged about it. d33f = e33/C33 and e31f = e31 − e33·C13/C33 are a clamped film's, kt² = e33²/(e33² + ε₀·ε33·C33), and the sound speed is the longitudinal one at open circuit. The effective polar frequency is that at which one vibration with all the Born charges' strength would give the ions' part of the permittivity. The shifts are means along axis 3, for a field or a strain along it, and linearity is tested only there. Coordinations are Hoppe's effective ones.", "known_errors": ["Mean errors of r²SCAN+rVV10 against measurements at room temperature, with marks that were set beforehand: undoped wurtzites' stiffness, 5% on 15 values (mark 10%); undoped wurtzites' piezoelectric constants, 17% on 6 values (mark 20%); undoped wurtzites' static permittivity, 8% on 5 values (mark 15%); d33 in wurtzite alloys other than AlScN, 57% on 4 values (mark 30%), which misses; their gain in d33, 37% on 6 changes with doping (mark 50%); wurtzites' optical permittivity, 12% on 11 values (mark 10%) and 37% on 5 changes with doping (mark 50%), which misses.", "For GaN alone, the sizes were off by these amounts: static permittivity +0 to +1% (2 values); stiffness −2 to +5% (5 values); optical permittivity +1% (1 value).", "Most alloys' measured values are films' or resonators', and laboratories differ by up to about half, so that error may not all be the method's. Strained films, GaN's piezoelectric constants and hosts other than AlN, GaN and ZnO weren't checked against measurements.", "Against denser k-meshes, in three alloys, the semilocal permittivities, stiffnesses and e33 moved by 0.2% at most, and the shears' e by under 2%.", "In 8 polar cells VASP, along our DFT code's patterns of shifts, differed on average by 12.6% in the ions' part of ε33, 1.2% in e33 and 0.3% in C33.", "In 12 nitride alloys, the standard deviation between two or three quasi-random arrangements was 0 to 8% in e33, 1 to 12% in d33f and 0 to 5% in ε33."], "phases": {"wurtzite": {"static_permittivity_33": {"r²SCAN+rVV10": 10.86, "r²SCAN": 10.95, "PBEsol": 11.51, "LDA": 11.03, "HSE06": 10.6}, "static_permittivity_11": {"r²SCAN+rVV10": 9.77, "r²SCAN": 9.83, "PBEsol": 10.34, "LDA": 9.94, "HSE06": 9.48}, "optical_permittivity_33": {"r²SCAN+rVV10": 5.63, "r²SCAN": 5.62, "PBEsol": 6.13, "LDA": 5.93, "HSE06": 5.29}, "optical_permittivity_11": {"r²SCAN+rVV10": 5.48, "r²SCAN": 5.47, "PBEsol": 5.95, "LDA": 5.77, "HSE06": 5.16}, "e33_C_per_m2": {"r²SCAN+rVV10": 0.89, "r²SCAN": 0.82, "PBEsol": 0.85, "LDA": 0.91, "HSE06": 0.87}, "e31_C_per_m2": {"r²SCAN+rVV10": -0.46, "r²SCAN": -0.43, "PBEsol": -0.44, "LDA": -0.48, "HSE06": -0.44}, "e15_C_per_m2": {"r²SCAN+rVV10": -0.32, "r²SCAN": -0.29, "PBEsol": -0.3, "LDA": -0.33, "HSE06": -0.3}, "d33_pm_per_V": {"r²SCAN+rVV10": 3.4, "r²SCAN": 3.1, "PBEsol": 3.4, "LDA": 3.4, "HSE06": 3.3}, "d31_pm_per_V": {"r²SCAN+rVV10": -1.7, "r²SCAN": -1.6, "PBEsol": -1.7, "LDA": -1.8, "HSE06": -1.6}, "d15_pm_per_V": {"r²SCAN+rVV10": -3.5, "r²SCAN": -3.2, "PBEsol": -3.5, "LDA": -3.7, "HSE06": -3.2}, "d33f_pm_per_V": {"r²SCAN+rVV10": 2.4, "r²SCAN": 2.25, "PBEsol": 2.42, "LDA": 2.43, "HSE06": 2.37}, "e31f_C_per_m2": {"r²SCAN+rVV10": -0.71, "r²SCAN": -0.65, "PBEsol": -0.68, "LDA": -0.74, "HSE06": -0.68}, "thickness_coupling_kt2_percent": {"r²SCAN+rVV10": 2.2, "r²SCAN": 1.9, "PBEsol": 2.0, "LDA": 2.2, "HSE06": 2.2}, "C33_GPa": {"r²SCAN+rVV10": 370, "r²SCAN": 366, "PBEsol": 350, "LDA": 374, "HSE06": 368}, "C11_GPa": {"r²SCAN+rVV10": 344, "r²SCAN": 341, "PBEsol": 325, "LDA": 346, "HSE06": 347}, "C12_GPa": {"r²SCAN+rVV10": 135, "r²SCAN": 131, "PBEsol": 127, "LDA": 137, "HSE06": 132}, "C13_GPa": {"r²SCAN+rVV10": 105, "r²SCAN": 101, "PBEsol": 99, "LDA": 107, "HSE06": 103}, "C44_GPa": {"r²SCAN+rVV10": 91, "r²SCAN": 91, "PBEsol": 86, "LDA": 90, "HSE06": 94}, "sound_speed_along_c_km_per_s": {"r²SCAN+rVV10": 7.74, "r²SCAN": 7.71, "PBEsol": 7.53, "LDA": 7.69, "HSE06": 7.74}, "gap_eV": {"r²SCAN+rVV10": 2.39, "r²SCAN": 2.39, "PBEsol": 1.92, "LDA": 2.15, "HSE06": 3.22}, "lattice_constants_A": {"r²SCAN+rVV10": [3.201, 5.197], "r²SCAN": [3.208, 5.208], "PBEsol": [3.206, 5.207], "LDA": [3.176, 5.162], "HSE06": [3.209, 5.201]}, "what_explains_them_in_r²SCAN+rVV10": {"c_over_a": 1.624, "mean_u": 0.3775, "least_and_most_buckling_of_a_column_A": [0.51, 0.67], "volume_per_cation_site_A3": 23.05, "density_g_per_cm3": 6.324, "by_element": {"Ga": {"coordination": 4.0, "bond_A": 1.948, "bader_charge_e": 1.66, "born_charge_11_33_e": [2.64, 2.77], "shift_against_N_pm_per_MV_per_cm": 0.23, "shift_against_N_pm_per_percent_of_strain": 0.81}, "Er": {"coordination": 4.0, "bond_A": 2.174, "bader_charge_e": 1.93, "born_charge_11_33_e": [2.99, 3.27], "shift_against_N_pm_per_MV_per_cm": 0.34, "shift_against_N_pm_per_percent_of_strain": 2.87}, "N": {"coordination": 3.9, "bond_A": 1.952, "bader_charge_e": -1.67, "born_charge_11_33_e": [-2.66, -2.79]}}, "effective_polar_frequency_11_33_per_cm": [548, 521], "ions'_part_of_the_permittivity_33": {"linear": 5.23, "between fields of ±1 MV/cm": 5.23}, "with_the_ions_clamped": {"e33_C_per_m2": -0.87, "C33_GPa": 446}, "ions'_part_of_e33_C_per_m2": {"linear": 1.76, "between strains of ±0.5%": 1.76}}}}, "changes": {"from": "GaN, stress-free", "the wurtzite phase's static permittivity along c": {"r²SCAN+rVV10": 0.32, "r²SCAN": 0.32, "PBEsol": 0.32, "LDA": 0.33, "HSE06": 0.32, "methods_agree_on_the_sign": "yes"}, "the wurtzite phase's e33, in C/m²": {"r²SCAN+rVV10": 0.1, "r²SCAN": 0.09, "PBEsol": 0.1, "LDA": 0.1, "HSE06": 0.1, "methods_agree_on_the_sign": "yes"}, "the wurtzite phase's d33 with its plane clamped, in pm/V": {"r²SCAN+rVV10": 0.44, "r²SCAN": 0.43, "PBEsol": 0.46, "LDA": 0.45, "HSE06": 0.45, "methods_agree_on_the_sign": "yes"}, "the wurtzite phase's thickness coupling kt², in %": {"r²SCAN+rVV10": 0.6, "r²SCAN": 0.5, "PBEsol": 0.5, "LDA": 0.5, "HSE06": 0.6, "methods_agree_on_the_sign": "yes"}, "the wurtzite phase's C33, in GPa": {"r²SCAN+rVV10": -34, "r²SCAN": -33, "PBEsol": -32, "LDA": -35, "HSE06": -33, "methods_agree_on_the_sign": "yes"}}, "r²SCAN+rVV10_structure_of_the_wurtzite_phase": {"cell_A": [[9.602, 0.0, 0.0], [0.0, 11.087, 0.0], [0.0, 0.0, 10.394]], "fractional_positions": {"Ga": "0.9998 0.0013 0.9999; 0.1652 0.2518 0.9996; 0.0024 0.1674 0.2505; 0.1658 0.4188 0.2500; 0.9974 0.9990 0.5001; 0.1651 0.2564 0.5001; 0.0006 0.1667 0.7493; 0.1665 0.4175 0.7500; 0.9995 0.4999 0.0001; 0.1663 0.7480 0.0003; 0.0023 0.6671 0.2501; 0.1618 0.9137 0.2459; 0.9973 0.4994 0.5001; 0.1623 0.7458 0.4996; 0.0006 0.6657 0.7502; 0.1655 0.9155 0.7549; 0.3325 0.0008 0.0022; 0.5006 0.2501 0.0000; 0.3308 0.1726 0.2467; 0.4992 0.4121 0.2497; 0.5016 0.2553 0.4997; 0.3328 0.1682 0.7545; 0.4987 0.4160 0.7503; 0.3332 0.4999 0.0002; 0.4954 0.7510 0.9960; 0.3296 0.6675 0.2502; 0.5003 0.9183 0.2453; 0.3335 0.5006 0.4992; 0.5030 0.7463 0.5053; 0.3321 0.6659 0.7494; 0.5009 0.9175 0.7549; 0.6680 0.0010 0.0000; 0.8341 0.2488 0.0000; 0.6667 0.1661 0.2497; 0.8347 0.4106 0.2495; 0.6702 0.9985 0.4992; 0.8335 0.2480 0.4999; 0.6665 0.1667 0.7494; 0.8348 0.4148 0.7507; 0.6671 0.4948 0.9965; 0.8379 0.7529 0.9966; 0.8378 0.9212 0.2499; 0.6693 0.4974 0.5060; 0.8349 0.7510 0.5051; 0.6675 0.6661 0.7523; 0.8337 0.9182 0.7500", "Er": "0.3336 0.0007 0.4942; 0.6667 0.6666 0.2469", "N": "0.0016 0.0040 0.1869; 0.1644 0.2539 0.1869; 0.0018 0.1665 0.4393; 0.1646 0.4213 0.4381; 0.0012 0.0000 0.6887; 0.1669 0.2509 0.6888; 0.0006 0.1669 0.9372; 0.1664 0.4177 0.9382; 0.9980 0.5002 0.1886; 0.1660 0.7476 0.1872; 0.9963 0.6639 0.4388; 0.1486 0.9060 0.4312; 0.9995 0.4996 0.6882; 0.1662 0.7500 0.6883; 0.0009 0.6654 0.9371; 0.1658 0.9155 0.9429; 0.3302 0.0032 0.1943; 0.5001 0.2474 0.1871; 0.3328 0.1877 0.4318; 0.5026 0.4205 0.4386; 0.3326 0.0003 0.7047; 0.4995 0.2497 0.6885; 0.3325 0.1681 0.9422; 0.4980 0.4158 0.9374; 0.3342 0.5000 0.1892; 0.4811 0.7581 0.1797; 0.3338 0.6675 0.4395; 0.5188 0.9051 0.4308; 0.3332 0.4998 0.6874; 0.4995 0.7506 0.6935; 0.3315 0.6652 0.9363; 0.5007 0.9186 0.9416; 0.6684 0.0004 0.1874; 0.8352 0.2457 0.1884; 0.6656 0.1661 0.4386; 0.8331 0.4138 0.4386; 0.6662 0.0000 0.6881; 0.8335 0.2488 0.6879; 0.6668 0.1672 0.9378; 0.8355 0.4146 0.9377; 0.6673 0.4805 0.1814; 0.8514 0.7608 0.1817; 0.6701 0.6632 0.4572; 0.8341 0.9165 0.4387; 0.6672 0.4980 0.6938; 0.8345 0.7510 0.6930; 0.6673 0.6662 0.9439; 0.8338 0.9191 0.9369"}}, "run_times": ["one phase's search with PET-MAD, and its r²SCAN+rVV10 relaxations in our DFT code (96 atoms): 152 s on 4 vCPUs (AMD EPYC).", "one phase's search with PET-MAD, and its r²SCAN+rVV10 relaxations in our DFT code (96 atoms): 164 s on 8 vCPUs (AMD EPYC).", "r²SCAN+rVV10 relaxations and responses to fields and strains, for 1 phase, in our DFT code (96 atoms): 111 s on one H200.", "the phases relaxed again in r²SCAN, in our DFT code, with steps from PET-MAD (96 atoms): 73 s on 4 vCPUs (AMD EPYC).", "r²SCAN relaxations and responses to fields and strains, for 1 phase, in our DFT code (96 atoms): 71 s on one H200.", "the phases relaxed again in PBEsol, in our DFT code, with steps from PET-MAD (96 atoms): 37 s on 4 vCPUs (AMD EPYC).", "PBEsol relaxations and responses to fields and strains, for 1 phase, in our DFT code (96 atoms): 71 s on one H100.", "the phases relaxed again in LDA, in our DFT code, with steps from PET-MAD (96 atoms): 64 s on 4 vCPUs (AMD EPYC).", "LDA relaxations and responses to fields and strains, for 1 phase, in our DFT code (96 atoms): 59 s on one H100.", "HSE06 relaxations and responses to fields and strains, for 1 phase, in our DFT code (96 atoms): 219 s on one H100."]}